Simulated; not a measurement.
{"formula": "BiTiNbO6", "space_group": "P1", "property": "orbital make-up of the electronic states", "method": {"name": "r²SCAN, with Löwdin's projections of the states", "program": "our DFT code", "known_error": "In our tests on 61 crystals, our DFT code and VASP agreed within 0.05 eV on a centre and 1 point on a share nine times in ten, but another choice of orbitals often changes a share by 10 to 60% of itself, and typically moves a centre by 0.1 eV, or by 0.3 for an early metal's d and 0.7 for a metal's p."}, "notes": ["Our DFT code projects the states on free atoms' orbitals, made orthogonal by Löwdin's method, and our own script averages over energy, so counts and shares are approximate.", "A shell's centre is the mean energy of the middle 80% of its filled states, over all its element's atoms, and its marks are the means around their 10% and 90% points. Its count includes its share of the bonds, so a formally empty shell has one too.", "What a shell has below the lowest energy that is counted, as in the 2s bands of N, O and F, is left out, so its count can be short.", "Energies are from the valence-band top, and states are counted down to −12 eV, or −17 for Bi 6s. A shell may have gaps between its marks, so its centre is a mean and needn't be a level. Weight in a distant band can pull a mark far out, and the centre too.", "The shares of the highest filled and the lowest empty state are means over any states that are degenerate with them. Those within 0.3 eV can differ, since a flatter band nearby can outweigh that state.", "The rest of the states lies in shells that aren't named, such as most elements' outer s, or in no orbital, as between the atoms. Most metals' empty p shells aren't projected on, so their neighbours' counts and shares take in part of that weight.", "These states are calculated without spin–orbit coupling, which would split Bi 6p.", "The remaining notes are on the crystal's structure and ground state.", "With spin–orbit coupling a gap in r²SCAN is usually too narrow, so it needn't be nearer the real one than the gap without."], "structure": {"cell": {"a": 5.286, "b": 6.944, "c": 7.569, "alpha": 67.96, "beta": 69.97, "gamma": 81.75}, "sites": [["Bi", "1a", 0, 0, 0], ["Bi", "1a", 0.4645, 0.9902, 0.5027], ["Ti", "1a", 0.0103, 0.3565, 0.2367], ["Ti", "1a", 0.5243, 0.3655, 0.7208], ["Nb", "1a", 0.4336, 0.5996, 0.2819], ["Nb", "1a", 0.9295, 0.5887, 0.7968], ["O", "1a", 0.0111, 0.849, 0.7804], ["O", "1a", 0.1565, 0.6586, 0.1667], ["O", "1a", 0.1975, 0.3765, 0.9472], ["O", "1a", 0.2458, 0.5778, 0.5661], ["O", "1a", 0.2853, 0.2934, 0.3489], ["O", "1a", 0.4188, 0.1124, 0.739], ["O", "1a", 0.5664, 0.8641, 0.188], ["O", "1a", 0.6477, 0.6586, 0.6898], ["O", "1a", 0.7082, 0.4281, 0.4384], ["O", "1a", 0.7355, 0.5167, 0.0835], ["O", "1a", 0.7966, 0.2865, 0.8293], ["O", "1a", 0.8782, 0.0978, 0.3176]], "relaxed_in": "r²SCAN", "starting_structure": "a calculated one from the Materials Project"}, "values": {"filled_shells": {"Bi 6s": {"electrons_per_atom": 1.8, "centre_eV": -7.82, "lower_mark_eV": -9.6, "upper_mark_eV": -0.6}, "Bi 6p": {"electrons_per_atom": 1.2, "centre_eV": -3.93, "lower_mark_eV": -5.2, "upper_mark_eV": -1.7}, "Ti 3d": {"electrons_per_atom": 2.0, "centre_eV": -3.41, "lower_mark_eV": -5.0, "upper_mark_eV": -1.6}, "Nb 4d": {"electrons_per_atom": 2.5, "centre_eV": -4.19, "lower_mark_eV": -5.6, "upper_mark_eV": -2.1}, "O 2p": {"electrons_per_atom": 4.9, "centre_eV": -2.78, "lower_mark_eV": -5.0, "upper_mark_eV": -1.2}}, "shares_within_0.3_eV_of_the_valence_band_top_percent": {"O 2p": 73, "Bi 6s": 16, "Bi 6p": 4, "Ti 3d": 3, "Nb 4d": 2, "the rest": 2}, "shares_within_0.3_eV_of_the_conduction_band_bottom_percent": {"Ti 3d": 56, "Nb 4d": 25, "O 2p": 9, "Bi 6p": 7, "the rest": 3}, "shares_of_the_highest_filled_state_percent": {"O 2p": 69, "Bi 6s": 17, "Bi 6p": 4, "Ti 3d": 4, "Nb 4d": 3, "the rest": 2}, "shares_of_the_lowest_empty_state_percent": {"Ti 3d": 48, "Nb 4d": 32, "O 2p": 10, "Bi 6p": 9, "the rest": 1}}, "ground_state": {"method": "r²SCAN", "program": "our DFT code", "energy_above_hull_meV_per_atom": 10, "magnetic_order": "none"}, "notes_on_the_results": {"notes": ["The remaining notes are on the crystal's structure and ground state.", "Without spin–orbit coupling, a wide gap in r²SCAN of an oxide of Bi is typically within about 10% of the measured edge of absorption."]}, "run_times": {"this_property": ["Our DFT code, r²SCAN single point with density of states (18 atoms, 80 k-points, 891-point k-mesh for the density of states): 2.3 min on 16 vCPUs (AMD EPYC)."]}}